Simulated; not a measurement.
{"formula": "Pb5ZrTi4O15", "space_group": "Cmm2", "property": "point defect", "of": {"defect": "Pb on Zr's site"}, "method": {"name": "HSE06 supercell at one k-point, with the atoms held where r²SCAN left them after a search in PBEsol, and corrected for its size", "program": "VASP 6.6.1, with our DFT code for the band gap and the permittivities, and pydefect 0.10.1 for the correction"}, "notes": ["Charges from +2 to −2 were calculated, in a supercell of 100 atoms whose images lie 10.4 Å apart. There, at one mean-value k-point, away from Γ, VASP relaxed 18 defect structures with PBEsol, and then, with r²SCAN, the best at each charge that the defect held. A relaxation stops, often at its first step in the second functional, once it is predicted to gain under 4 meV more in the first or 8 meV in the second, and that gain is counted. One that runs out of steps may have up to 50 meV left. The size correction (after Kumagai and Oba) uses a static permittivity of 19 to 84 by axis.", "An electron that might trap itself beside it wasn't sought. Only the nearest neighbours are listed, so longer bonds may be left out.", "In such a compound of Pb and Ti, HSE06's gap may be too wide as well as too narrow, and the levels' depths err with it.", "The remaining notes are on the crystal's structure and ground state.", "The gap in r²SCAN is typically 20 to 30% too narrow, by our tests."], "values": {"host_band_gap_eV": 3.21, "stable_charges": [0, -2], "transition_levels": [{"charges": "0/-2", "above_valence_band_eV": 1.92, "below_conduction_band_eV": 1.29}]}, "structure": {"cell": {"a": 5.526, "b": 27.645, "c": 4.381}, "sites": [["Pb", "2a", 0, 0, 0], ["Pb", "4e", 0, 0.2004, -0.0056], ["Pb", "4e", 0, 0.3974, 0.9962], ["Zr", "2b", 0, 0.5, 0.4433], ["Ti", "4e", 0, 0.1025, 0.4478], ["Ti", "4e", 0, 0.2991, 0.4461], ["O", "2b", 0, 0.5, 0.8924], ["O", "4c", 0.25, 0.25, 0.3507], ["O", "4e", 0, 0.103, 0.8459], ["O", "4e", 0, 0.2997, 0.8443], ["O", "8f", 0.2403, 0.0529, 0.3517], ["O", "8f", 0.2484, 0.3485, 0.3477]], "relaxed_in": "r²SCAN", "starting_structure": "a calculated one from the Materials Project"}, "ground_state": {"method": "r²SCAN", "program": "our DFT code", "energy_above_hull_meV_per_atom": 10, "magnetic_order": "none"}, "notes_on_the_results": {"notes": ["VASP then ran HSE06 on three of the defect's structures and on the perfect cell, with the atoms held. Those are the states that were stable in r²SCAN or might become so, and the hybrid hasn't tested any other charge. The valence-band top is the perfect cell's highest level, moved by r²SCAN's step from its k-point to the true top, and the gap of 3.2 eV is HSE06's by our DFT code. These values leave out spin–orbit coupling, which narrows the ground state's gap by 0.03 eV.", "As the Fermi level rises through the gap, the defect's charge goes from 0 to −2. (0/−2) lies 1.92 eV above the valence-band top and 1.29 eV below the conduction-band bottom. It takes more than one electron at once (negative U), and there the charge −1 lies 0.26 eV higher. No positive state was found to be stable in the gap.", "Counting from the valence-band top, the study from r²SCAN's energies, in the same gap, has (0/−2) at 1.83 eV.", "At a charge of 0, it has 6 O at 2.07 to 2.39 Å, where Zr had 6 O at 1.97 to 2.41 Å. At a charge of −2, it has 6 O at 2.27 to 2.71 Å, where Zr had 6 O at 1.97 to 2.41 Å."], "on_the_method": {"known_error": "This sort of defect wasn't checked systematically, but donors' levels deeper than 0.1 eV were 0.3 eV from measured ones on average, and anion vacancies' 0.5 eV."}}, "run_times": {"this_property": ["Our DFT code, r²SCAN single point (25 atoms, 30 k-points): 22 s on 4 vCPUs (AMD EPYC).", "Our DFT code, HSE06 single point with band energies (25 atoms, 30 k-points, bands at 4 k-points): 4.1 min on 16 vCPUs (AMD EPYC).", "Our DFT code, r²SCAN single point with band energies (25 atoms, 72 k-points, bands at 4 k-points): 44 s on 4 vCPUs (AMD EPYC).", "Our DFT code, r²SCAN DFPT Γ-point phonons, permittivity and Born charges with their ground state (25 atoms, 30 k-points, further k-points of its own for the field's response): 2.4 min on 16 vCPUs (AMD EPYC).", "Our DFT code, r²SCAN DFPT Γ-point phonons with their ground state (25 atoms, 100 k-points): 3.1 min on 16 vCPUs (AMD EPYC).", "pydefect, finite-size charge corrections, 27 runs: 2 to 8 s each on 4 vCPUs, summing to 99 s.", "Its runs, timed or not, include those on the perfect crystal, and the semilocal search for the defect's structures."]}}